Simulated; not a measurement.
{"title": "BH₃(g) + H* → BH₂* + H₂(g), at a surface Ge atom on H-covered Ge(110)", "sort": "exchange with a surface group", "process": "epitaxy on Ge from the vapour, or its doping, pretreatment or contamination", "equation": "BH₃(g) + H* → BH₂* + H₂(g)", "surface": "H-covered Ge(110): unreconstructed. Each dangling bond bears H. The site is a surface Ge atom. In the equation, * marks a group on the surface.", "molecules": ["borane"], "series": [{"series": "exchange with a surface group, as the crystal changes (reaction: BH₃(g) + H* → BH₂* + H₂(g); face: (110); cover of the other sites: H)", "what_changes": "the crystal", "here": "Ge, at a surface Ge atom"}, {"series": "exchange with a surface group, as the reaction changes (crystal: Ge; face: (110); cover of the other sites: H; at a surface Ge atom)", "what_changes": "the reaction", "here": "BH₃(g) + H* → BH₂* + H₂(g)"}, {"series": "exchange with a surface group, as the face changes (reaction: BH₃(g) + H* → BH₂* + H₂(g); crystal: Ge; cover of the other sites: H; at a surface Ge atom)", "what_changes": "the face", "here": "(110)"}], "method": {"slab": "The slab has 5 atomic layers, and was built at the bulk's r²SCAN+rVV10 lattice constants. Its lowest layer is held, as is the underside's ending of H. The top's reconstruction and cover were chosen, and weren't tested against others. For this record DFT relaxed all but the 24 held atoms of the slab's 84 (Ge₆₀H₂₄), in a periodic cell of 12.00 by 11.31 Å at 90° (1.36 nm²) that is 25 Å high.", "dft": "Plane-wave PAW DFT in our DFT code, with a cutoff of 510 eV (around which the plane waves fade out), a 2×2 mesh of k-points shifted from Γ by 0.5 and 0.5 of a step, Gaussian smearing of 0.02 eV and a dipole correction. Each gas is one molecule in a box, at the same cutoff. Structures were converged on r²SCAN+rVV10's own forces, to 0.03 eV/Å unless a doubt says otherwise, by our optimiser, in which a learned potential only chooses the next point. Each energy is then a single point with a search for lower electronic states, magnetic ones included. The values in HSE06-D3(BJ), rev-vdW-DF2, RPBE and ωB97M-V are such single points on r²SCAN+rVV10's structures, and not those methods' own minima or saddles. RPBE has no dispersion term, so can put a state that dispersion binds, as it does a large adsorbed molecule, far too high.", "search": "Paths were searched with the potential PET-MAD (PET-MAD-S 1.6, learned from r²SCAN without spin), with D3(BJ) added. From 1 choice of reacting atoms it relaxed 240 poses with the bonds half made, tried to climb from 23 of them to saddles, and drove the bonds from 78 other starts, and found 0 paths. A path, or another reaction altogether, may exist.", "zero_point_terms": "They are harmonic, from the vibrations of 11 atoms at and around the reacting bonds, with all the others held. Each is for r²SCAN+rVV10's own states, and needn't suit a method whose value is between others."}, "known_errors": ["This sort of step hasn't been checked against measurements. Where 17 of our saddles' energies from the gas were set against experiments, mostly for small molecules on silicon and metals, r²SCAN+rVV10 was off by 0.38 eV on average (70% of their mean size), and too low in 16. On the same structures the error was 0.30 eV (55%) in rev-vdW-DF2, 0.28 eV (51%) in RPBE.", "In 94 random steps of this kind, a second search with two to four times the tries found a path more than 0.1 eV lower, or one with no barrier, in 6, where barriers averaged 1.0 eV. Six slower ones hadn't ended, and neither search can find a mechanism that wasn't among its routes.", "On our structures, mostly of non-metals, VASP's single points repeated 133 of r²SCAN+rVV10's barriers to 0.008 eV on average (1% of their mean size), and 159 reaction energies to 0.012 eV (1%). A finer k-mesh moved such values by under 0.01 eV on average (under 1%), and by 0.17 eV at most.", "Energies are electronic ones, extrapolated to no smearing, with no zero-point, thermal or entropy terms and no spin–orbit coupling. They hold for this slab and coverage, and the slab's size wasn't varied for this case."], "reacting_bonds": {"where_the_product's_search_began": "the two bonds swap partners", "bonds_to_form": ["B85–Ge8", "H86–H83"], "bonds_to_break": ["B85–H86", "Ge8–H83"]}, "outcome": "No path for this step was found, so the barrier is unknown. One search ended thus: “The search with the potential found no path.” The product is the lowest that a separate search with the potential found, relaxed by DFT.", "values": [{"quantity": "barrier", "definition": "No path was found.", "eV": null}, {"quantity": "reaction energy", "definition": "The energy of the products apart less that of the reactants apart. It's negative where the step releases energy.", "eV": {"r²SCAN+rVV10": -0.11, "HSE06-D3(BJ)": -0.06, "rev-vdW-DF2": -0.32, "RPBE": -0.08, "ωB97M-V": 0.29}, "agreement": "The slab's 4 methods with dispersion disagree on the sign, and span 0.61 eV, or 555% of r²SCAN+rVV10's value. RPBE, without dispersion, has the same sign as r²SCAN+rVV10.", "zero_point_term_to_add_eV": {"r²SCAN+rVV10": -0.06}}], "states": {"about": "All of these are r²SCAN+rVV10's, unless a key names another method. An atom's number is its place in the cell, and a bonded neighbour is any atom within about 1.3 times the sum of the covalent radii, which at a saddle can be a mere contact. Stiff vibrations are the harmonic ones above 1300 cm⁻¹, of the atoms around the reacting bonds alone. Bader's charges are left out where their basins were doubtful, and on a slab with covalent bonds between like atoms, where their signs can mislead. Löwdin's are on another scale, and are too positive by the electrons that their orbitals miss, as their mean shows. A slab's gap and edges are those of the whole thin slab at its k-points, surface states and underside included, so they aren't the material's own. Those points omit Γ, so they can overstate even the slab's gap, and serve only to compare states. Where a molecule has no bound empty level, its LUMO is a state of its box. The dipole is the whole cell's, and is positive where its positive end is on top.", "in_order": [{"state": "the surface before the step", "is": "a minimum", "lengths_Å": {"Ge8–H83": 1.54}, "stiff_vibrations_per_cm": [2039, 2040, 2045], "bonded_neighbours_Å": {"Ge8": "H83 1.54, Ge5 2.43, Ge4 2.43, Ge20 2.44", "H83": "Ge8 1.54"}, "loewdin_charges_e": {"Ge8": 0.09, "H83": -0.02, "mean of all atoms": 0.03}, "gap_eV": {"r²SCAN+rVV10": 2.12, "HSE06-D3(BJ)": 2.48}, "band_edges_from_the_vacuum_eV": {"r²SCAN+rVV10": {"highest_filled": -4.96, "lowest_empty": -2.84}, "HSE06-D3(BJ)": {"highest_filled": -5.13, "lowest_empty": -2.65}}, "dipole_e_Å": 0.01}, {"state": "the arriving gas", "is": "a molecule of BH₃", "lengths_Å": {"B85–H86": 1.19}, "stiff_vibrations_per_cm": [2560, 2691, 2692], "bonded_neighbours_Å": {"B85": "H87 1.19, H88 1.19, H86 1.19", "H86": "B85 1.19"}, "loewdin_charges_e": {"B85": 0.02, "H86": 0.06, "mean of all atoms": 0.05}, "homo_lumo_gap_eV": {"r²SCAN+rVV10": 6.27, "HSE06-D3(BJ)": 7.17}}, {"state": "the surface after the step", "is": "a minimum", "lengths_Å": {"B85–Ge8": 2.12}, "stiff_vibrations_per_cm": [2026, 2033, 2529, 2625], "bonded_neighbours_Å": {"Ge8": "B85 2.12, Ge20 2.43, Ge4 2.44, Ge5 2.50", "B85": "H87 1.19, H88 1.20, H80 1.41, Ge8 2.12"}, "loewdin_charges_e": {"Ge8": 0.16, "B85": -0.41, "mean of all atoms": 0.03}, "gap_eV": {"r²SCAN+rVV10": 1.36, "HSE06-D3(BJ)": 1.75}, "band_edges_from_the_vacuum_eV": {"r²SCAN+rVV10": {"highest_filled": -5.19, "lowest_empty": -3.83}, "HSE06-D3(BJ)": {"highest_filled": -5.34, "lowest_empty": -3.59}}, "dipole_e_Å": -0.16, "other_bonds_since_the_reactants": "H80–B85 formed"}, {"state": "the leaving gas", "is": "a molecule of H₂", "lengths_Å": {"H86–H83": 0.74}, "stiff_vibrations_per_cm": [4427], "bonded_neighbours_Å": {"H83": "H86 0.74", "H86": "H83 0.74"}, "loewdin_charges_e": {"H83": 0.04, "H86": 0.04, "mean of all atoms": 0.04}, "homo_lumo_gap_eV": {"r²SCAN+rVV10": 10.91, "HSE06-D3(BJ)": 11.48}}]}, "structures": {"about": "Positions in Å of the reacting groups and the atoms that hold them, with the vacuum along +z. The slab is periodic in its plane, so two bonded atoms may be printed a cell apart. The minima and saddles are r²SCAN+rVV10's.", "the surface before the step": "Ge4 2.00 4.26 15.19; Ge5 6.00 4.26 15.19; Ge8 4.00 5.64 15.19; Ge20 4.00 7.07 13.22; H80 2.00 9.02 16.45; H83 4.00 6.54 16.45", "the surface after the step": "Ge4 2.00 4.34 15.20; Ge5 5.84 4.49 15.28; Ge8 3.82 5.96 15.33; Ge20 4.00 7.04 13.16; H80 2.49 8.40 16.06; B85 3.28 7.45 16.74; H87 4.18 8.10 17.18; H88 2.43 7.06 17.49"}, "run_times": ["relaxations with the learned potential PET-MAD and D3(BJ) (84 atoms): 24 s on 8 vCPUs (AMD EPYC).", "search for the step's paths with the learned potential PET-MAD and D3(BJ), 2 runs (88 atoms): 3,759 to 9,496 s each on 16 vCPUs (AMD EPYC, Intel Xeon).", "search for the lowest product with the learned potential PET-MAD and D3(BJ) (88 atoms): 138 s on 16 vCPUs (AMD EPYC).", "r²SCAN+rVV10 relaxation in our DFT code, with the learned potential PET-MAD choosing the steps, 2 runs (84 to 86 atoms): 85 to 137 s each on 16 vCPUs (AMD EPYC).", "r²SCAN+rVV10 single point in our DFT code, with a search for lower electronic states, 2 runs (84 to 86 atoms): 132 to 154 s each on 16 vCPUs (AMD EPYC).", "r²SCAN+rVV10 relaxation of a molecule in our DFT code, with the learned potential PET-MAD choosing the steps, 2 runs (2 to 4 atoms): 11 to 18 s each on 8 vCPUs (AMD EPYC).", "r²SCAN+rVV10 single point of a molecule in our DFT code, with a search for lower electronic states, 2 runs (2 to 4 atoms): 15 to 20 s each on 8 vCPUs (AMD EPYC).", "rev-vdW-DF2 single point of a molecule in our DFT code, with a search for lower electronic states, 2 runs (2 to 4 atoms): 8 to 9 s each on 8 vCPUs (AMD EPYC).", "RPBE single point of a molecule in our DFT code, with a search for lower electronic states, 2 runs (2 to 4 atoms): 5 to 6 s each on 8 vCPUs (AMD EPYC).", "HSE06-D3(BJ) single point of a molecule in our DFT code, with a search for lower electronic states, 2 runs (2 to 4 atoms): 8 to 12 s each on 8 vCPUs (AMD EPYC).", "ωB97M-V single point of a molecule in our DFT code, with a search for lower electronic states, 2 runs (2 to 4 atoms): 23 to 25 s each on 8 vCPUs (AMD EPYC).", "rev-vdW-DF2 single point in our DFT code, with a search for lower electronic states, 2 runs (84 to 86 atoms): 101 to 104 s each on 16 vCPUs (AMD EPYC, Intel Xeon).", "RPBE single point in our DFT code, with a search for lower electronic states, 2 runs (84 to 86 atoms): 111 to 209 s each on 16 vCPUs (AMD EPYC, Intel Xeon).", "HSE06-D3(BJ) single point in our DFT code, with a search for lower electronic states, 2 runs (84 to 86 atoms): 21 s each on one H200.", "ωB97M-V single point in our DFT code, with a search for lower electronic states, 2 runs (84 to 86 atoms): 47 to 54 s each on one H200.", "r²SCAN+rVV10 force constants by finite differences in our DFT code, 2 runs (84 to 86 atoms): 597 to 939 s each on 16 vCPUs (AMD EPYC).", "r²SCAN+rVV10 force constants by finite differences in our DFT code, 2 runs (2 to 4 atoms): 19 to 39 s each on 8 vCPUs (AMD EPYC)."]}